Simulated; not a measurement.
{"formula": "Pd5Ge", "space_group": "C2/m", "property": "surface energy and work function", "of": {"face": "(0 0 1)", "termination": "half a plane of Ge, with Pd at 0.82 Å beneath it as cut"}, "method": {"name": "r²SCAN on a slab", "program": "dft"}, "notes": ["The cut leaves half of one plane on each side, and a face that ends in a whole plane can have very different values.", "The cut breaks 26.0 Pd–Pd (2.69 to 2.88 Å) and 20.8 Pd–Ge (2.45 to 2.70 Å) bonds per nm², for the two new faces together.", "The slab is bare and stoichiometric. A learned potential (PET-OMat) chose its cut and starting positions, from which r²SCAN relaxed it."], "caution": "Some of these results are doubtful; see the notes after them.", "values": {"surface_energy_J_per_m2": null, "work_function_eV": null}, "structure": {"cell": {"a": 9.028, "b": 4.262, "c": 5.405, "beta": 120.54}, "sites": [["Pd", "2a", 0, 0, 0], ["Pd", "4i", 0.309, 0, 0.6758], ["Pd", "4i", 0.3573, 0, 0.2086], ["Ge", "2c", 0, 0, 0.5]], "relaxed_in": "r²SCAN", "starting_structure": "a calculated one from the Alexandria database", "slab": {"atoms": 36, "thickness_A": 14.0, "surface_cell": {"a": 4.99, "b": 7.83, "gamma": 100.0}}}, "ground_state": {"method": "r²SCAN", "program": "dft", "energy_above_hull_meV_per_atom": 38, "magnetic_order": "none"}, "notes_on_the_results": {"notes": ["More than 3.5 Å below the face, neighbouring atoms move 0.6 Å against each other as the slab relaxes, so it may no longer be a piece of this crystal. So its figures are unreliable, and none is given as a value.", "The remaining notes are on the crystal's structure and ground state.", "The crystal lies 38 meV per atom above another structure of this formula, one from the Materials Project in space group C2/m too but with its atoms arranged differently."], "on_the_method": {"known_error": "None applies, since it gives no value."}}, "run_times": {"this_property": ["The learned potential PET-OMat, first guess at the structure, which DFT may not use (6 atoms): 8 s on 4 vCPUs (AMD EPYC).", "The learned potential PET-OMat, screening and relaxations of candidate slabs, 3 runs (at most 112 atoms): from 33 s (1 face) to 2.9 min (14 faces) on 16 vCPUs, summing to 4.0 min.", "r²SCAN relaxation in a fixed cell, 5 runs (cell with vacuum): from 23 s (18 atoms, 81 k-points, 4 steps) to 2.1 min (36 atoms, 40 k-points, 5 steps) on 16 vCPUs, summing to 6.4 min.", "r²SCAN single point, 9 runs: from 15 s (6 atoms, 2,366 k-points) to 2.3 min (30 atoms, 77 k-points, cell with vacuum) on 16 vCPUs, summing to 8.3 min.", "Together these used 5.0 vCPU-hours.", "These runs were for 5 cuts of its faces together."]}}